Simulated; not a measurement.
{"formula": "Ag3PSe4", "space_group": "Pmn2_1", "property": "surface energy and band edges", "of": {"face": "(0 1 0)", "termination": "2 Se, with 2 Ag at 0.61 Å beneath it as cut"}, "method": {"name": "r²SCAN on a slab, with HSE06 for the band edges that are marked so", "program": "dft", "known_error": "In our tests on ten faces, ionisation energies were on average 0.4 eV off in HSE06 and 0.8 in r²SCAN, and up to 1.1 and 1.7 too low (MgO), and seven faces' affinities 0.3 and 0.4 eV off on average, and up to 0.9 and 1.2; the surface energy is untested."}, "notes": ["The band edges are the crystal's own, and leave out the face's states in the gap.", "The cut breaks 7.5 Ag–Se (2.76 Å) bonds per nm², for the two new faces together.", "The slab is bare and stoichiometric. A learned potential (PET-OMat) chose its cut and starting positions, from which r²SCAN relaxed it, with its middle held. A reconstruction may have been missed.", "The remaining notes are on the crystal's structure and ground state.", "r²SCAN puts Cu's and Ag's filled d levels too high, so such a compound's gap is typically 0.6 to 1.1 eV too narrow, and can close."], "caution": "Some of these results are doubtful; see the notes after them.", "values": {"surface_energy_J_per_m2": 0.14, "ionisation_energy_eV": 5.39, "electron_affinity_eV": 4.55, "ionisation_energy_hse06_eV": 5.76, "electron_affinity_hse06_eV": 4.35, "gap_at_face_eV": 0.74, "filled_surface_states_above_valence_top_eV": 0.1, "tensile_surface_stress_averaged_over_directions_N_per_m": 0.2, "outer_atoms_move_out_from_slab_middle_A": {"Se": 0.05}}, "structure": {"cell": {"a": 7.957, "b": 7.346, "c": 6.675}, "sites": [["Ag", "2a", 0, 0.1626, 0], ["Ag", "4b", 0.2045, 0.2793, 0.3771], ["P", "2a", 0, 0.7986, 0.4069], ["Se", "2a", 0, 0.0644, 0.5688], ["Se", "2a", 0, 0.811, 0.0736], ["Se", "4b", 0.225, 0.6372, 0.5024]], "relaxed_in": "r²SCAN", "starting_structure": "a calculated one from the Materials Project", "slab": {"atoms": 48, "thickness_A": 22.0, "surface_cell": {"a": 6.67, "b": 7.96, "gamma": 90.0}}}, "ground_state": {"method": "r²SCAN", "program": "dft", "energy_above_hull_meV_per_atom": 2, "magnetic_order": "none"}, "notes_on_the_results": {"notes": ["The face is weakly bound and r²SCAN lacks long-range dispersion forces, so its surface energy may be too low.", "The remaining notes are on the crystal's structure and ground state.", "The crystal's relaxation moved far from the starting structure."]}, "run_times": {"this_property": ["The learned potential PET-OMat, first guess at the structure, which DFT may not use (16 atoms): 11 s on 4 vCPUs (Intel Xeon).", "The learned potential PET-OMat, screening and relaxations of candidate slabs, 3 runs (at most 128 atoms): from 57 s (1 face) to 6.2 min (12 faces) on 16 vCPUs (AMD EPYC), summing to 8.5 min.", "r²SCAN relaxation in a fixed cell, 5 runs (12 k-points, cell with vacuum): from 2.8 min (32 atoms, 6 steps) to 15 min (48 atoms, 8 steps) on 16 vCPUs, summing to 34 min.", "r²SCAN single point, 5 runs (cell with vacuum): from 38 s (32 atoms, 15 k-points) to 4.6 min (48 atoms, 15 k-points) on 16 vCPUs, summing to 9.3 min.", "r²SCAN single point, 4 runs: from 69 s (16 atoms, 100 k-points) to 3.9 min (32 atoms, 9 k-points, cell with vacuum) on 4 vCPUs (Intel Xeon), summing to 7.7 min.", "r²SCAN single point with band energies, 2 runs (48 atoms, cell with vacuum): 3.8 min (15 k-points, bands at 14 k-points) and 4.3 min (20 k-points, bands at 16 k-points) on 16 vCPUs (AMD EPYC).", "r²SCAN single point with band energies (16 atoms, 54 k-points, bands at 1 k-point): 51 s on 4 vCPUs (Intel Xeon).", "HSE06 single point with band energies (16 atoms, 54 k-points, bands at 1 k-point): 7.9 min on 16 vCPUs (AMD EPYC).", "HSE06 single point (32 atoms, 9 k-points, cell with vacuum): 7.2 min on 16 vCPUs (AMD EPYC).", "Together these used 21 vCPU-hours.", "These runs were for 3 cuts of its faces together."]}}